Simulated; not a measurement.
{"formula": "La3RhSn", "space_group": "Amm2", "property": "electric field gradients and quadrupole couplings", "method": {"name": "r²SCAN", "program": "dft", "known_error": "In our tests on 74 crystals, none a known magnet or with a U, 83 quadrupole couplings lay typically 10% from the measured ones, but small ones can be far off, and in four salts with nearly degenerate d orbitals Fe's Mössbauer splittings were mostly 1.6 to 3 times too large."}, "notes": ["The gradients are for atoms at rest. Vzz is the tensor's principal value of largest size. A coupling is the size of eQVzz/h, for the isotope's tabulated quadrupole moment Q (Stone, IAEA, INDC(NDS)-0833, 2021). A site's number counts its element's sites in the structure's order.", "Spin–orbit coupling is left out, which can move the gradients at and beside Sn. In our tests it moved some heavy elements' by next to nothing, and Bi's in Bi₂Se₃ by over half.", "The gradients are those of the magnetic state, whose order, uneven filling of the orbitals or slight distortion can give a site a gradient or an asymmetry that the structure's symmetry forbids. Where it makes a site's atoms differ, the largest is given. An NQR line leaves out the hyperfine field of that order, which would split it.", "The remaining notes are on the crystal's structure and ground state.", "r²SCAN can give a metal moments that are too large, or that the real one lacks, and can choose the wrong order."], "caution": "Some of these results are doubtful; see the notes after them.", "structure": {"cell": {"a": 4.713, "b": 15.541, "c": 8.418}, "sites": [["La", "2a", 0, 0, 0], ["La", "2b", 0.5, 0, 0.3887], ["La", "4d", 0, 0.2219, 0.3861], ["La", "4e", 0.5, 0.1287, 0.7237], ["Rh", "4d", 0, 0.0846, 0.6011], ["Sn", "4e", 0.5, 0.1547, 0.1108]], "relaxed_in": "r²SCAN", "starting_structure": "a calculated one from the Open Quantum Materials Database"}, "values": {"sites": {"La1": {"Vzz_1e21_V_per_m2": 9.65, "asymmetry": 0.32, "Vzz_axis": "along c", "isotope": "139La", "quadrupole_coupling_size_MHz": 48.1, "highest_NQR_line_MHz": 10.2}, "La2": {"Vzz_1e21_V_per_m2": -7.35, "asymmetry": 0.49, "Vzz_axis": "along a", "isotope": "139La", "quadrupole_coupling_size_MHz": 36.6, "highest_NQR_line_MHz": 7.65}, "La3": {"Vzz_1e21_V_per_m2": -7.46, "asymmetry": 1.0, "isotope": "139La", "quadrupole_coupling_size_MHz": 37.1, "highest_NQR_line_MHz": 7.11}, "La4": {"Vzz_1e21_V_per_m2": -12.9, "asymmetry": 0.34, "Vzz_axis": "at 83° to its shortest bond (to Rh)", "isotope": "139La", "quadrupole_coupling_size_MHz": 64.3, "highest_NQR_line_MHz": 13.6}, "Rh": {"Vzz_1e21_V_per_m2": 18.8, "asymmetry": 0.54}, "Sn": {"Vzz_1e21_V_per_m2": -2.63, "asymmetry": 0.58}}}, "ground_state": {"method": "r²SCAN", "program": "dft", "energy_above_hull_meV_per_atom": 65, "magnetic_order": "ferromagnetic"}, "notes_on_the_results": {"notes": ["At Rh and Sn, a coarser mesh of k-points may change the gradient by up to a quarter, or by 0.04 × 10²¹ V/m² where it is small.", "Where the asymmetry is near 1, Vzz's sign and axis say little.", "The remaining notes are on the crystal's structure and ground state.", "Another structure of this formula, one from Alexandria in space group Pnma, lies 56 meV per atom below the crystal."]}, "run_times": {"this_property": ["r²SCAN single point with electric field gradients, 2 runs (10 atoms, spin-polarised): 78 s (600 k-points) and 4.1 min (1,344 k-points) on 16 vCPUs."]}}